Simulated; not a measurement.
{"formula": "NbVNi", "space_group": "Imma", "property": "plasma frequency and Fermi velocity", "method": {"name": "r²SCAN", "program": "The DFT code and BoltzTraP2 26.3.1", "known_error": "In our tests on 28 metals, its plasma frequencies missed the measured ones by 13% in the median and were mostly too high, most of all in the magnets Fe and FeSn, at 1.7 and 2.6 times the measured."}, "notes": ["BoltzTraP2 interpolated the bands from 8000 irreducible k-points. The sums over the Fermi surface are at 300 K, without spin–orbit coupling. The plasma frequency is Drude's, unscreened. All electrons are taken to have one mean free path λ, which isn't calculated. Correlations that make electrons heavier are left out.", "These are the figures of the magnetic order that is given, and can change much with that order."], "caution": "The crystal's structure or ground state is in some doubt; see the notes after the results.", "structure": {"cell": {"a": 4.794, "b": 4.988, "c": 6.972}, "sites": [["Nb", "4e", 0, 0.25, 0.623], ["V", "4c", 0.25, 0.25, 0.25], ["Ni", "4a", 0, 0, 0]], "relaxed_in": "r²SCAN", "starting_structure": "a calculated one from the Alexandria database"}, "values": {"plasma_frequency_eV": 3.23, "rms_fermi_velocity_1e5_m_per_s": 2.28, "resistivity_times_mean_free_path_1e-16_ohm_m2": 11.6, "lowest_plasma_frequency_eV": 2.8, "highest_plasma_frequency_eV": 3.59, "resistivity_times_mean_free_path_along_best_axis_1e-16_ohm_m2": 10.0, "resistivity_times_mean_free_path_along_worst_axis_1e-16_ohm_m2": 15.2, "spin_polarisation_of_current_percent": 1}, "ground_state": {"method": "r²SCAN", "program": "dft", "energy_above_hull_meV_per_atom": 44, "magnetic_order": "ferromagnetic"}, "notes_on_the_results": {"notes": ["The plasma frequency is 3.59 eV along b, 3.25 along a and 2.80 along c, with a root mean square of 3.23.", "The resistivity times λ is 10.0 × 10⁻¹⁶ Ω m² along b, 10.8 along a and 15.2 along c, with a harmonic mean of 11.6.", "The mean plasma frequency is 2.29 eV for the majority spin and 2.27 eV for the minority spin, which add in squares. In these sums the two spins have 0.52 and 0.55 states per eV and atom, with root-mean-square velocities of 2.31 and 2.24 × 10⁵ m/s. With one relaxation time, the current's spin polarisation is 1%, in favour of the majority spin.", "The remaining notes are on the crystal's structure and ground state.", "The crystal lies 44 meV per atom above another structure of this formula, one from our own calculations in space group Ama2.", "DFT often gives a metal weak moments that the real one lacks, so this one's may not be real."]}, "run_times": {"this_property": ["r²SCAN single point with band energies, 22 runs (6 atoms, 1,152 k-points, spin-polarised): from 10 s (bands at 171 k-points) to 28 s (bands at 800 k-points) on 16 vCPUs, summing to 7.3 min.", "BoltzTraP2, band interpolation and Boltzmann transport, 4 runs (6 atoms, 12 bands): from 13 s (428 irreducible k-points) to 66 s (2,744 irreducible k-points) on 4 vCPUs (Intel Xeon), summing to 1.8 min.", "BoltzTraP2, band interpolation and Boltzmann transport (6 atoms, 12 bands, 8,000 irreducible k-points): 4.2 min on 32 vCPUs (AMD EPYC).", "Together these used 4.3 vCPU-hours."]}}